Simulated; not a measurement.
{"formula": "C6H18Cl4CoN2", "space_group": "P-1", "property": "electric field gradients and quadrupole couplings", "method": {"name": "r²SCAN+rVV10", "program": "dft", "known_error": "In our tests on 74 crystals, none a known magnet or with a U, 83 quadrupole couplings lay typically 10% from the measured ones, but small ones can be far off, and in four salts with nearly degenerate d orbitals Fe's Mössbauer splittings were mostly 1.6 to 3 times too large."}, "notes": ["The gradients are for atoms at rest. Vzz is the tensor's principal value of largest size. A coupling is the size of eQVzz/h, for the isotope's tabulated quadrupole moment Q (Stone, IAEA, INDC(NDS)-0833, 2021). A site's number counts its element's sites in the structure's order.", "The gradients are those of the magnetic state, whose order, uneven filling of the orbitals or slight distortion can give a site a gradient or an asymmetry that the structure's symmetry forbids. Where it makes a site's atoms differ, the largest is given. An NQR line leaves out the hyperfine field of that order, which would split it.", "Our tests had no ²H, and no ¹⁴N in a molecule. Where water or a CH₃, NH₃ or NH₄ group turns, a measured coupling is an average, and can be far smaller.", "The remaining notes are on the crystal's structure and ground state.", "Without a U, the gap in r²SCAN+rVV10 of a compound with moments on an open d shell can be several times too narrow.", "r²SCAN+rVV10 can choose the wrong magnetic order, or give one to a crystal that really has none."], "caution": "Some of these results are doubtful; see the notes after them.", "structure": {"cell": {"a": 7.214, "b": 9.714, "c": 9.579, "alpha": 77.96, "beta": 92.63, "gamma": 91.63}, "sites": [["N", "2i", 0.2271, 0.1222, 0.1005], ["N", "2i", 0.2903, 0.7773, 0.4917], ["H", "2i", 0.0376, 0.361, 0.4557], ["H", "2i", 0.0619, 0.528, 0.3456], ["H", "2i", 0.113, 0.1257, 0.1606], ["H", "2i", 0.1861, 0.7984, 0.4133], ["H", "2i", 0.1523, 0.3957, 0.0968], ["H", "2i", 0.2308, 0.5631, 0.721], ["H", "2i", 0.1773, 0.1282, -0.0029], ["H", "2i", 0.2449, 0.8018, 0.5844], ["H", "2i", 0.2323, 0.3796, 0.9301], ["H", "2i", 0.2728, 0.4245, 0.6355], ["H", "2i", 0.2905, 0.0265, 0.1352], ["H", "2i", 0.3996, 0.8439, 0.458], ["H", "2i", 0.3517, 0.6006, 0.4121], ["H", "2i", 0.3416, 0.601, 0.0053], ["H", "2i", 0.3982, 0.2334, 0.2212], ["H", "2i", 0.4902, 0.6252, 0.5621], ["H", "2i", 0.4601, 0.5028, 0.155], ["H", "2i", 0.483, 0.2195, 0.0545], ["Co", "2i", 0.234, 0.0656, 0.7067], ["C", "2i", 0.0166, 0.5319, 0.5659], ["C", "2i", 0.2201, 0.5318, 0.6176], ["C", "2i", 0.2769, 0.3807, 0.0408], ["C", "2i", 0.3483, 0.6275, 0.517], ["C", "2i", 0.3609, 0.2402, 0.1085], ["C", "2i", 0.4147, 0.5024, 0.044], ["Cl", "2i", -0.0001, 0.8208, 0.2185], ["Cl", "2i", 0.1777, 0.8333, 0.793], ["Cl", "2i", 0.262, 0.1118, 0.4688], ["Cl", "2i", 0.4969, 0.1412, 0.8042]], "relaxed_in": "r²SCAN+rVV10", "starting_structure": "a measured one from the Crystallography Open Database"}, "values": {"sites": {"N1": {"Vzz_1e21_V_per_m2": 1.41, "asymmetry": 0.32, "isotope": "14N", "quadrupole_coupling_size_MHz": 0.696, "highest_NQR_line_MHz": 0.577}, "N2": {"Vzz_1e21_V_per_m2": 1.73, "asymmetry": 0.23, "isotope": "14N", "quadrupole_coupling_size_MHz": 0.853, "highest_NQR_line_MHz": 0.69}, "H1": {"Vzz_1e21_V_per_m2": 2.64, "asymmetry": 0.04, "isotope": "2H", "quadrupole_coupling_size_MHz": 0.182, "highest_NQR_line_MHz": 0.138}, "H2": {"Vzz_1e21_V_per_m2": 2.73, "asymmetry": 0.04, "isotope": "2H", "quadrupole_coupling_size_MHz": 0.189, "highest_NQR_line_MHz": 0.144}, "H3": {"Vzz_1e21_V_per_m2": 2.86, "asymmetry": 0.03, "isotope": "2H", "quadrupole_coupling_size_MHz": 0.197, "highest_NQR_line_MHz": 0.149}, "H4": {"Vzz_1e21_V_per_m2": 2.82, "asymmetry": 0.03, "isotope": "2H", "quadrupole_coupling_size_MHz": 0.195, "highest_NQR_line_MHz": 0.147}, "H5": {"Vzz_1e21_V_per_m2": 2.71, "asymmetry": 0.03, "isotope": "2H", "quadrupole_coupling_size_MHz": 0.187, "highest_NQR_line_MHz": 0.142}, "H6": {"Vzz_1e21_V_per_m2": 2.7, "asymmetry": 0.04, "isotope": "2H", "quadrupole_coupling_size_MHz": 0.187, "highest_NQR_line_MHz": 0.142}, "H7": {"Vzz_1e21_V_per_m2": 2.98, "asymmetry": 0.03, "isotope": "2H", "quadrupole_coupling_size_MHz": 0.206, "highest_NQR_line_MHz": 0.156}, "H8": {"Vzz_1e21_V_per_m2": 2.71, "asymmetry": 0.02, "isotope": "2H", "quadrupole_coupling_size_MHz": 0.188, "highest_NQR_line_MHz": 0.142}, "H9": {"Vzz_1e21_V_per_m2": 2.68, "asymmetry": 0.04, "isotope": "2H", "quadrupole_coupling_size_MHz": 0.185, "highest_NQR_line_MHz": 0.14}, "H10": {"Vzz_1e21_V_per_m2": 2.69, "asymmetry": 0.03, "isotope": "2H", "quadrupole_coupling_size_MHz": 0.186, "highest_NQR_line_MHz": 0.141}, "H11": {"Vzz_1e21_V_per_m2": 2.83, "asymmetry": 0.02, "isotope": "2H", "quadrupole_coupling_size_MHz": 0.195, "highest_NQR_line_MHz": 0.147}, "H12": {"Vzz_1e21_V_per_m2": 3.08, "asymmetry": 0.03, "isotope": "2H", "quadrupole_coupling_size_MHz": 0.213, "highest_NQR_line_MHz": 0.161}, "H13": {"Vzz_1e21_V_per_m2": 2.71, "asymmetry": 0.07, "isotope": "2H", "quadrupole_coupling_size_MHz": 0.187, "highest_NQR_line_MHz": 0.144}, "H14": {"Vzz_1e21_V_per_m2": 2.71, "asymmetry": 0.04, "isotope": "2H", "quadrupole_coupling_size_MHz": 0.187, "highest_NQR_line_MHz": 0.142}, "H15": {"Vzz_1e21_V_per_m2": 2.7, "asymmetry": 0.08, "isotope": "2H", "quadrupole_coupling_size_MHz": 0.186, "highest_NQR_line_MHz": 0.143}, "H16": {"Vzz_1e21_V_per_m2": 2.69, "asymmetry": 0.07, "isotope": "2H", "quadrupole_coupling_size_MHz": 0.186, "highest_NQR_line_MHz": 0.143}, "H17": {"Vzz_1e21_V_per_m2": 2.72, "asymmetry": 0.03, "isotope": "2H", "quadrupole_coupling_size_MHz": 0.188, "highest_NQR_line_MHz": 0.143}, "H18": {"Vzz_1e21_V_per_m2": 2.69, "asymmetry": 0.09, "isotope": "2H", "quadrupole_coupling_size_MHz": 0.186, "highest_NQR_line_MHz": 0.144}, "Co": {"Vzz_1e21_V_per_m2": 1.21, "asymmetry": 0.61, "isotope": "59Co", "quadrupole_coupling_size_MHz": 12.3, "highest_NQR_line_MHz": 2.54}, "C1": {"Vzz_1e21_V_per_m2": -0.63, "asymmetry": 0.94}, "C2": {"Vzz_1e21_V_per_m2": 0.91, "asymmetry": 0.59}, "C3": {"Vzz_1e21_V_per_m2": 0.63, "asymmetry": 0.86}, "C4": {"Vzz_1e21_V_per_m2": 3.93, "asymmetry": 0.06}, "C5": {"Vzz_1e21_V_per_m2": 4.2, "asymmetry": 0.22}, "C6": {"Vzz_1e21_V_per_m2": -0.69, "asymmetry": 0.59}, "Cl1": {"Vzz_1e21_V_per_m2": 7.2, "asymmetry": 0.76, "Vzz_axis": "towards a neighbouring Co", "isotope": "35Cl", "quadrupole_coupling_size_MHz": 14.2, "highest_NQR_line_MHz": 7.76}, "Cl2": {"Vzz_1e21_V_per_m2": 7.75, "asymmetry": 0.39, "Vzz_axis": "towards a neighbouring Co", "isotope": "35Cl", "quadrupole_coupling_size_MHz": 15.3, "highest_NQR_line_MHz": 7.85}, "Cl3": {"Vzz_1e21_V_per_m2": 8.75, "asymmetry": 0.08, "Vzz_axis": "towards a neighbouring Co", "isotope": "35Cl", "quadrupole_coupling_size_MHz": 17.3, "highest_NQR_line_MHz": 8.65}, "Cl4": {"Vzz_1e21_V_per_m2": 8.08, "asymmetry": 0.19, "Vzz_axis": "towards a neighbouring Co", "isotope": "35Cl", "quadrupole_coupling_size_MHz": 16.0, "highest_NQR_line_MHz": 8.03}}}, "ground_state": {"method": "r²SCAN+rVV10", "program": "dft", "energy_above_hull_meV_per_atom": 49, "magnetic_order": "ferromagnetic", "kind_of_order_is_decided_in_this_method": false}, "notes_on_the_results": {"notes": ["By Löwdin's projections, Cl2's p orbital along the axis of Vzz holds 1.80 electrons, and the two across it 1.91 each on average; Cl3's p orbital along the axis of Vzz holds 1.79 electrons, and the two across it 1.94 each on average; Cl4's p orbital along the axis of Vzz holds 1.79 electrons, and the two across it 1.93 each on average. These counts move charge from anions to cations, so they compare only between sites with like neighbours, and to about 0.03 electron. In our tests an imbalance of under 0.2 electron followed the gradient poorly.", "Where the asymmetry is near 1, Vzz's sign and axis say little.", "The remaining notes are on the crystal's structure and ground state.", "Its volume ends 6% smaller than in the measured structure from which it began. The calculation leaves out thermal and zero-point expansion.", "The magnetic order is undecided, since the lowest states are too close to rank with confidence."]}, "run_times": {"this_property": ["r²SCAN+rVV10 single point with electric field gradients (62 atoms, 64 k-points, spin-polarised): 91 s on 16 vCPUs (AMD EPYC).", "r²SCAN+rVV10 single point (62 atoms, 64 k-points, spin-polarised): 1.8 min on 16 vCPUs (AMD EPYC).", "Together these used 53 vCPU-minutes."]}}